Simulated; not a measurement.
{"formula": "MoCo3Ga2", "space_group": "P4/mmm", "property": "orbital make-up of the electronic states", "method": {"name": "r²SCAN, with Löwdin's projections of the states", "program": "our DFT code", "known_error": "In our tests on 61 crystals, our DFT code and VASP agreed within 0.05 eV on a centre and 1 point on a share nine times in ten, but another choice of orbitals often changes a share by 10 to 60% of itself, and typically moves a centre by 0.1 eV, or by 0.3 for an early metal's d and 0.7 for a metal's p."}, "notes": ["Our DFT code projects the states on free atoms' orbitals, made orthogonal by Löwdin's method, and our own script averages over energy, so counts and shares are approximate.", "A shell's centre is the mean energy of the middle 80% of its filled states, over all its element's atoms, and its marks are the means around their 10% and 90% points. Its count includes its share of the bonds, so a formally empty shell has one too.", "Energies are from the Fermi level, and states are counted down to −12 eV, or −17 for Mo 4d, Ga 4s and Ga 4p. A shell may have gaps between its marks, so its centre is a mean and needn't be a level. Weight in a distant band can pull a mark far out, and the centre too.", "Densities of states are of both spins, and are converged to about 5%, except beside narrow peaks and in dips. Those at the Fermi level are averaged over about 0.1 eV, so beside a steep edge they take in its tail.", "The rest of the states lies in shells that aren't named, such as most elements' outer s, or in no orbital, as between the atoms. Most metals' empty p shells aren't projected on, so their neighbours' counts and shares take in part of that weight.", "The remaining notes are on the crystal's structure and ground state.", "r²SCAN puts the magnetic metals Cr, Fe and Co too low in energy beside many of their compounds, so one that has been made can seem unstable, most of all where that element is among its competing phases.", "r²SCAN can give a metal moments that are too large, or that the real one lacks, and can choose the wrong order."], "values": {"filled_shells": {"Mo 4d": {"electrons_per_atom": 5.3, "centre_eV": -2.99, "lower_mark_eV": -5.0, "upper_mark_eV": -0.8}, "Co 3d": {"electrons_per_atom": 7.9, "centre_eV": -2.42, "lower_mark_eV": -4.4, "upper_mark_eV": -1.0}, "Ga 4s": {"electrons_per_atom": 1.1, "centre_eV": -7.94, "lower_mark_eV": -11.0, "upper_mark_eV": -4.0}, "Ga 4p": {"electrons_per_atom": 2.5, "centre_eV": -4.71, "lower_mark_eV": -9.2, "upper_mark_eV": -1.6}}, "states_at_the_fermi_level_per_eV_per_atom": 0.41, "mean_states_per_eV_per_atom_in_ranges_from_the_fermi_level": {"−1.5 to 0 eV": 0.83, "−0.3 to 0 eV": 0.4, "0 to 0.3 eV": 0.38, "0 to 1.5 eV": 0.72}, "shares_at_the_fermi_level_percent": {"Co 3d": 60, "Mo 4d": 26, "Ga 4p": 8, "Ga 4s": 1, "the rest": 6}, "states_at_the_fermi_level_per_eV_per_atom_of_its_element": {"Mo 4d": 0.64, "Co 3d": 0.49, "Ga 4s": 0.012, "Ga 4p": 0.096}}, "structure": {"cell": {"a": 2.783, "c": 9.476}, "sites": [["Mo", "1a", 0, 0, 0], ["Co", "1d", 0.5, 0.5, 0.5], ["Co", "2h", 0.5, 0.5, 0.1813], ["Ga", "2g", 0, 0, 0.3425]], "relaxed_in": "r²SCAN", "starting_structure": "a calculated one from the Alexandria database"}, "ground_state": {"method": "r²SCAN", "program": "our DFT code", "energy_above_hull_meV_per_atom": 49, "magnetic_order": "antiferromagnetic"}, "notes_on_the_results": {"notes": ["Within 1.5 eV of the Fermi level the density of states, per eV and atom and averaged over about 0.1 eV, is highest (1.66) at −1.45 eV. Within 1.5 eV of the Fermi level it is lowest (0.35) at +0.20 eV."]}, "run_times": {"this_property": ["Our DFT code, r²SCAN single point with density of states (12 atoms, 9×9×9 k-mesh, 17×17×17 k-mesh for the density of states, spin-polarised): 49 s on 16 vCPUs (AMD EPYC)."]}}